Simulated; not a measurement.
{"formula": "Co2Ni", "space_group": "C2/m", "property": "magnetic moments under pressure", "method": {"name": "r²SCAN, from cells of slightly less and more volume with the shape and atoms relaxed, at 0 K", "program": "dft", "known_error": "In our tests of r²SCAN on three strongly magnetic metals, the net moment's fall with pressure was within 12% of the measured one in two of them, but three times too small in YFe₂, and in 29 crystals whose d ln m/d ln V was 1 or more, another meta-GGA found no magnetic order in half, and typically differed by a factor of two in the rest."}, "notes": ["The remaining notes are on the crystal's structure and ground state.", "r²SCAN puts the magnetic metals Cr, Fe and Co too low in energy beside many of their compounds, so one that has been made can seem unstable, most of all where that element is among its competing phases.", "r²SCAN can give a metal moments that are too large, or that the real one lacks, and can choose the wrong order."], "values": {"log_moment_slope_with_log_volume": 0.53, "hydrostatic_bulk_modulus_GPa": 224}, "structure": {"cell": {"a": 9.082, "b": 2.459, "c": 5.883, "beta": 104.46}, "sites": [["Co", "4i", 0.0292, 0, 0.3063], ["Co", "4i", 0.3617, 0, 0.9723], ["Ni", "4i", 0.3062, 0, 0.3603]], "relaxed_in": "r²SCAN", "starting_structure": "a calculated one from the Alexandria database"}, "ground_state": {"method": "r²SCAN", "program": "dft", "energy_above_hull_meV_per_atom": 34, "magnetic_order": "ferromagnetic"}, "notes_on_the_results": {"notes": ["With 2% less and more volume (steps of 0.02 in ln V), and the shape and atoms relaxed, in the same magnetic order, the pressure changes by +4.70 and −4.27 GPa, which is a bulk modulus of 224 GPa. Each 1% of volume changes a by 0.33%, b by 0.33% and c by 0.33%, and the angles too.", "The integral of the spin density's size, which is 1.71 μB per atom, changes by −1.07% when squeezed and by +1.04% when stretched, so d ln m/d ln V is 0.53. The net moment changes by −0.038 and +0.037 μB per formula unit.", "The remaining notes are on the crystal's structure and ground state.", "Another structure of this formula, one from Alexandria in space group Cmcm, lies 19 meV per atom below the crystal."]}, "run_times": {"this_property": ["r²SCAN relaxation in a fixed cell, 7 runs (6 atoms, 1,620 k-points, spin-polarised): from 28 s to 58 s (both of those: 3 steps) on 16 vCPUs, summing to 4.6 min."]}}